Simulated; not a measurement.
{"formula": "Ni2ZnP", "space_group": "Pnma", "property": "Bader charges", "method": {"name": "r²SCAN, with Bader's analysis of the density", "program": "our DFT code", "known_error": "In our tests on over 100 crystals, our DFT code's and VASP's mean charges of an element differed by 0.01 e in the median, and by about 0.3 e at most, in perchlorates, where our DFT code's match a calculation with all the electrons."}, "notes": ["A Bader charge is not an oxidation state: in a salt it's usually smaller, and in an alloy it also counts how the atoms share the space.", "Our own script averages the atoms' charges, and gives any maximum of the density on a bond between two like atoms of a non-metal or metalloid to those atoms.", "Electrons between the atoms, as in an electride, count as an atom's unless the density has a maximum there."], "values": {"mean_charges_e": {"Ni": 0.01, "Zn": 0.48, "P": -0.49}, "mean_basin_volumes_Å3": {"Ni": 11.2, "Zn": 11.6, "P": 13.7}}, "structure": {"cell": {"a": 5.739, "b": 6.275, "c": 5.3}, "sites": [["Ni", "8d", 0.2004, 0.0499, 0.0818], ["Zn", "4c", 0.0121, 0.25, 0.6654], ["P", "4c", 0.3707, 0.25, 0.3759]], "relaxed_in": "r²SCAN", "starting_structure": "a calculated one from the Alexandria database"}, "ground_state": {"method": "r²SCAN", "program": "our DFT code", "energy_above_hull_meV_per_atom": 30, "magnetic_order": "none"}, "run_times": {"this_property": ["Our DFT code, r²SCAN single point with Bader charges (16 atoms, 490 k-points): 21 s on 16 vCPUs (AMD EPYC)."]}}